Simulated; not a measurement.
{"formula": "NaTlUS3", "space_group": "P2_1/m", "property": "magnetic ground state among collinear orders", "method": {"name": "r²SCAN+rVV10", "program": "dft", "known_error": "On compounds of Ce, Yb and the actinides in our tests, it told rightly whether a magnet has a net moment or is an antiferromagnet in 29 of 41, and gave moments to 30 of 43 that have no magnetic order. Its competing phases and elements may have used any of our builds. Put on one zero, their energies agreed within 0.13 meV per atom in nine of ten, but about one magnetic run in fifty ended in another state."}, "notes": ["The moments are spins alone, and a site's is that within a sphere whose radius is about 0.4 of its atom's shortest bond.", "A label such as S1 counts that element's sites, in the structure's order.", "The values with spin–orbit coupling rest on a further run, with no atom moved and the spins started along c. All the others leave it out. A small change in an actinide's spin doesn't show that the coupling matters little.", "The polarisation is averaged over about 0.1 eV.", "A partly filled 5f shell has several states in r²SCAN, and a calculation can end in one that is up to 0.1 eV per atom above the lowest, with another gap and another ranking of the magnetic orders.", "The moments on uranium are the spins alone, without the orbital moment, which opposes the spin and is usually as large or larger. The real moments on uranium, and their order, may be quite different, or they may vanish.", "r²SCAN+rVV10 can give a metal moments that are too large, or that the real one lacks, and can choose the wrong order."], "caution": "Some of these results are doubtful; see the notes after them.", "structure": {"cell": {"a": 7.705, "b": 4.06, "c": 9.637, "beta": 93.83}, "sites": [["Na", "2e", 0.235, 0.25, 0.4859], ["Tl", "2e", 0.9438, 0.25, 0.838], ["U", "2e", 0.5773, 0.25, 0.1869], ["S", "2e", 0.3145, 0.25, 0.9807], ["S", "2e", 0.5682, 0.25, 0.6754], ["S", "2e", 0.8767, 0.25, 0.3325]], "relaxed_in": "r²SCAN+rVV10", "starting_structure": "a calculated one from the Alexandria database"}, "values": {"magnetic_order": "ferromagnetic", "kind_of_order_is_decided_in_this_method": false, "net_moment_μB_per_formula_unit": 2.0, "magnetisation_T": 0.15, "site_moments_μB": {"U": 1.88, "S1": -0.07, "S2": -0.05, "S3": -0.05}, "spin_polarisation_at_fermi_level_percent": 100, "whole_band_gap_of_the_insulating_spin_eV": 2.19, "with_spin_orbit": {"sizes_of_spin_moments_μB": {"U": 1.74}, "net_spin_moment_μB_per_formula_unit": 1.88}, "without_it_on_the_same_k_points": {"sizes_of_spin_moments_μB": {"U": 1.88}, "net_spin_moment_μB_per_formula_unit": 2.0}, "list_of_orders": [{"order": "spins opposed in none of the U–U pairs at 4.06 Å, none at 4.24 Å, none at 6.55 Å and all at 7.70 Å", "energy_meV_per_magnetic_atom": 0.0}, {"order": "parallel spins", "energy_meV_per_magnetic_atom": 0}, {"order": "spins opposed in none of the U–U pairs at 4.06 Å, none at 4.24 Å, all at 6.55 Å and all at 7.70 Å", "energy_meV_per_magnetic_atom": 0.4}, {"order": "spins opposed in none of the U–U pairs at 4.06 Å, none at 4.24 Å, all at 6.55 Å and none at 7.70 Å", "energy_meV_per_magnetic_atom": 0.5}, {"order": "spins opposed in all of the U–U pairs at 4.06 Å, half at 4.24 Å, half at 6.55 Å and all at 7.70 Å", "energy_meV_per_magnetic_atom": 23}]}, "ground_state": {"method": "r²SCAN+rVV10", "program": "dft", "energy_above_hull_meV_per_atom": 41}, "notes_on_the_results": {"notes": ["By their coarse meshes of k-points, the list's energies can be several meV off.", "The magnetic order is undecided, since the lowest states are too close to rank with confidence. One of them has opposed spins and no net moment, and the values are for another.", "This is the lowest state found from 12 collinear starts. The list's distances and energies, per U, are from rougher runs with fewer k-points, on the structure relaxed from parallel spins. With the full k-points, and relaxed only where that promised a gain, the best other state lies within 0.1 meV per U of it. The list leaves out further states, from +11.9 up.", "It is a half-metal, with its gap in the minority spin. r²SCAN puts the filled 5f levels of uranium too high and the empty ones too low, which can close a gap, and then makes its magnetic order and spin polarisation unreliable.", "Spin–orbit coupling takes the ground state's density of states at the Fermi level from 0.33 to 0.45 per eV per atom."]}}